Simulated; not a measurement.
{"formula": "LaRuAl5", "space_group": "P4/mmm", "property": "plasma frequency and Fermi velocity", "method": {"name": "r²SCAN", "program": "The DFT code and BoltzTraP2 26.3.1", "known_error": "In our tests on 28 metals, its plasma frequencies missed the measured ones by 13% in the median and were mostly too high, most of all in the magnets Fe and FeSn, at 1.7 and 2.6 times the measured."}, "notes": ["BoltzTraP2 interpolated the bands from 147 irreducible k-points. The sums over the Fermi surface are at 300 K, without spin–orbit coupling. The plasma frequency is Drude's, unscreened. All electrons are taken to have one mean free path λ, which isn't calculated. Correlations that make electrons heavier are left out."], "values": {"plasma_frequency_eV": 4.55, "rms_fermi_velocity_1e5_m_per_s": 6.8, "resistivity_times_mean_free_path_1e-16_ohm_m2": 16.5, "lowest_plasma_frequency_eV": 3.69, "highest_plasma_frequency_eV": 4.92, "resistivity_times_mean_free_path_along_best_axis_1e-16_ohm_m2": 14.0, "resistivity_times_mean_free_path_along_worst_axis_1e-16_ohm_m2": 25.7}, "structure": {"cell": {"a": 4.368, "c": 7.149}, "sites": [["La", "1a", 0, 0, 0], ["Ru", "1b", 0, 0, 0.5], ["Al", "1c", 0.5, 0.5, 0], ["Al", "4i", 0, 0.5, 0.316]], "relaxed_in": "r²SCAN", "starting_structure": "a calculated one from the Open Quantum Materials Database"}, "ground_state": {"method": "r²SCAN", "program": "dft", "energy_above_hull_meV_per_atom": 133, "magnetic_order": "none"}, "notes_on_the_results": {"notes": ["The plasma frequency is 4.92 eV in the ab plane and 3.69 along c, with a root mean square of 4.55. On their own k-mesh, these sums have 0.33 states per eV and atom at the Fermi level.", "The resistivity times λ is 14.0 × 10⁻¹⁶ Ω m² in the ab plane and 25.7 along c, with a harmonic mean of 16.5."]}, "run_times": {"this_property": ["r²SCAN single point with band energies, 2 runs (7 atoms, 384 k-points): 14 s (bands at 65 k-points) and 16 s (bands at 147 k-points) on 4 vCPUs (Intel Xeon).", "r²SCAN single point with band energies (7 atoms, 384 k-points, bands at 320 k-points): 9 s on 16 vCPUs (Intel Xeon).", "BoltzTraP2, band interpolation and Boltzmann transport, 2 runs (7 atoms, 4 bands): 4 s (65 irreducible k-points) and 5 s (147 irreducible k-points) on 4 vCPUs (AMD EPYC).", "Together these used 5.0 vCPU-minutes."]}}